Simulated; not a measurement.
{"formula": "Sr4InP", "space_group": "C2/c", "property": "band gap", "method": {"name": "HSE06, without phonons or spin–orbit coupling", "program": "dft", "known_error": "In our tests HSE06 closed several narrow gaps, of up to 0.3 eV, and an optical one of 0.75 eV. A zero can also be false where the real crystal has a lower symmetry."}, "caution": "Some of these results are doubtful; see the notes after them.", "structure": {"cell": {"a": 9.018, "b": 13.798, "c": 7.593, "beta": 105.1}, "sites": [["Sr", "8f", 0.1019, 0.1589, 0.0247], ["Sr", "8f", 0.2075, 0.4268, 0.4437], ["In", "4e", 0, 0.6394, 0.25], ["P", "4e", 0, 0.0044, 0.25]], "relaxed_in": "r²SCAN", "starting_structure": "a calculated one from the Alexandria database"}, "values": {"band_gap_eV": 0.0}, "ground_state": {"method": "r²SCAN", "program": "dft", "energy_above_hull_meV_per_atom": 60, "band_gap_eV": 0.0, "magnetic_order": "ferrimagnetic", "kind_of_order_is_decided_in_this_method": false}, "notes_on_the_results": {"notes": ["HSE06 loses the moments that r²SCAN has, so its result is for a state without any.", "The valence and conduction bands overlap, by at least 0.40 eV.", "The remaining notes are on the crystal's structure and ground state.", "The magnetic order is undecided, since the lowest states are too close to rank with confidence. DFT often gives a metal weak moments that the real one lacks, so this one's may not be real."]}, "run_times": {"this_property": ["HSE06 single point with band energies (12 atoms, 36 k-points, bands at 13 k-points, spin-polarised): 57 s on 32 vCPUs (Intel Xeon)."]}}